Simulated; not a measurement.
{"formula": "Yb2OsB6", "space_group": "Pbam", "property": "relaxed structure and formation energy", "method": {"name": "r²SCAN", "program": "our DFT code", "known_error": "On alloys and other crystals with few anions or none in our tests, it missed measured formation enthalpies by 0.05 eV per atom and volumes by 1.5% on average. Its competing phases and elements may have used any of our builds. Put on one zero, their energies agreed within 0.13 meV per atom in nine of ten, but about one magnetic run in fifty ended in another state."}, "notes": ["A learned potential took the relaxation's first steps, and DFT finished it. No distortion of lower symmetry was looked for, except any that an order of spins or orbitals brings, so the crystal may be unstable against one.", "The values with spin–orbit coupling rest on a further run, with no atom moved and the spins started along c. All the others leave it out. In our tests on six compounds, our DFT code and VASP differed by 0.01 eV per atom on average in the coupling's effect on the formation energy.", "The hull is built from a list of measured and predicted phases of these elements, in the same method. Most of those were relaxed by a learned potential and then loosely by DFT, which in a few left the potential's cell as it was.", "In our tests the cohesive energies of 22 transition metals missed by 0.4 eV per atom on average, and a compound carries its elements' errors in proportion.", "The states at the Fermi level are averaged over about 0.1 eV.", "A label such as Yb1 counts that element's sites, in the structure's order.", "The formation energy is relative to fcc Yb, hcp Os and α-rhombohedral B.", "Our list of phases has no other structure of this formula, so none was compared.", "r²SCAN binds trivalent Yb too weakly, by about 0.6 eV for each Yb atom beyond its usual error, and divalent YbCl₂ by 0.4, in our tests against measurement. It also puts Yb's filled 4f levels too high, which narrows the gap of a compound of divalent Yb or closes it.", "r²SCAN can give a metal moments that are too large, or that the real one lacks, and can choose the wrong order."], "caution": "Some of these results are doubtful; see the notes after them.", "values": {"formation_energy_eV_per_atom": -0.629, "energy_above_hull_meV_per_atom": 0, "cohesive_energy_eV_per_atom": 6.11, "band_gap_eV": 0.0, "states_at_fermi_level_per_eV_per_atom": 0.78, "unenhanced_sommerfeld_coefficient_mJ_per_K2_per_mol_of_atoms": 1.83, "density_g_per_cm3": 10.71, "volume_Å3_per_atom": 10.36, "magnetic_order": "antiferromagnetic", "kind_of_order_is_decided_in_this_method": false, "net_moment_μB_per_formula_unit": 0.0, "formation_energy_with_spin_orbit_eV_per_atom": -0.653, "band_gap_with_spin_orbit_eV": 0.0, "states_at_fermi_level_with_spin_orbit_per_eV_per_atom": 0.95, "dimensions_of_bonding": 3, "is_polar": false, "nearest_neighbours_Å": {"B–B": 1.73, "Os–B": 2.32, "Yb–B": 2.55}, "neighbours": {"Yb1": "12 B (2 at 2.55, 2 at 2.56 and 8 at 2.57 Å), 2 Os at 2.81 and 2.82 Å and 6 Yb at 3.15 to 3.59 Å", "Yb2": "14 B at 2.70 to 2.78 Å, 3 Os (1 at 3.05, 1 at 3.06 and 1 at 3.16 Å) and 5 Yb at 3.43 to 3.59 Å", "Os": "10 B at 2.32 to 2.37 Å and 5 Yb at 2.81 to 3.16 Å", "B1, B2, B4 and B5": "3 B at 1.73 to 1.83 Å, 2 Os at 2.32 to 2.37 Å and 4 Yb at 2.55 to 2.77 Å", "B3": "3 B (1 at 1.82, 1 at 1.85 and 1 at 1.91 Å) and 6 Yb (4 at 2.57 and 2 at 2.78 Å)", "B6": "3 B (1 at 1.79, 1 at 1.80 and 1 at 1.85 Å), 2 Os at 2.35 Å and 4 Yb (2 at 2.57 and 2 at 2.70 Å)"}, "shortest_distances_of_other_pairs_Å": {"Os–Os": 3.59}, "lowest_mixture_of_other_formulas": [{"formula": "YbB4", "space_group": "P4/mbm", "share_of_atoms": 0.556, "formation_energy_eV_per_atom": -0.585, "structure_is_from": "the Materials Project"}, {"formula": "YbOsB2", "space_group": "Pnma", "share_of_atoms": 0.444, "formation_energy_eV_per_atom": -0.555, "structure_is_from": "the Materials Project"}], "energy_above_that_mixture_meV_per_atom": -58}, "structure": {"cell": {"a": 9.072, "b": 11.44, "c": 3.594}, "sites": [["Yb", "4g", 0.0574, 0.1298, 0], ["Yb", "4g", 0.1778, 0.4144, 0], ["Os", "4g", 0.1381, 0.6795, 0], ["B", "4h", 0.0185, 0.288, 0.5], ["B", "4h", 0.0534, 0.5669, 0.5], ["B", "4h", 0.0993, 0.9721, 0.5], ["B", "4h", 0.1302, 0.815, 0.5], ["B", "4h", 0.2085, 0.2348, 0.5], ["B", "4h", 0.2505, 0.0809, 0.5]], "relaxed_in": "r²SCAN", "before_relaxation": {"source": "a calculated one from the Materials Project", "space_group": "Pbam", "cell": {"a": 9.085, "b": 11.356, "c": 3.667}, "sites": [["Yb", "4g", 0.0553, 0.1307, 0], ["Yb", "4g", 0.1727, 0.4128, 0], ["Os", "4g", 0.1425, 0.6795, 0], ["B", "4h", 0.0155, 0.288, 0.5], ["B", "4h", 0.0543, 0.5671, 0.5], ["B", "4h", 0.0968, 0.9737, 0.5], ["B", "4h", 0.1335, 0.8148, 0.5], ["B", "4h", 0.2047, 0.2356, 0.5], ["B", "4h", 0.2488, 0.0814, 0.5]]}}, "notes_on_the_results": {"notes": ["The relaxed crystal is itself among the listed phases, one from the Materials Project, and the Materials Project or the COD lists a sample in its space group.", "The magnetic order is undecided, since the lowest states are too close to rank with confidence.", "Spin–orbit coupling's change in the states at the Fermi level is so large that it may come from a sharp peak in the density of states, and is then unreliable."]}, "run_times": {"relaxation_and_ground_state": ["The learned potential PET-MAD, first guess at the structure, which DFT may not use (36 atoms): 15 s on 4 vCPUs (AMD EPYC).", "Our DFT code, r²SCAN single point (36 atoms, 24 k-points, spin-polarised): 61 s on 4 vCPUs (AMD EPYC).", "Our DFT code, r²SCAN single point, 58 runs: from 9 s (36 atoms, 84 k-points, light settings) to 3.1 min (36 atoms, 240 k-points, spin-polarised) on 16 vCPUs (AMD EPYC), summing to 48 min.", "Our DFT code, r²SCAN relaxation, 3 runs (36 atoms, spin-polarised): from 68 s (96 k-points, 7 steps) to 3.5 min (240 k-points, 4 steps) on 16 vCPUs (AMD EPYC), summing to 6.7 min.", "Our DFT code, r²SCAN single point with band energies (36 atoms, 240 k-points, bands at 132 k-points, spin-polarised): 3.1 min on 16 vCPUs (AMD EPYC).", "Our DFT code, r²SCAN single point with density of states (36 atoms, 48 k-points, 384-point k-mesh for the density of states, spin-polarised): 65 s on 16 vCPUs (AMD EPYC).", "Our DFT code, r²SCAN+SOC single point with density of states (36 atoms, 48 k-points, 384-point k-mesh for the density of states): 3.2 min on 16 vCPUs (AMD EPYC).", "Together these used 17 vCPU-hours."]}}